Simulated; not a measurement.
{"formula": "La2OSBr2", "space_group": "Pmc2_1", "property": "relaxed structure and formation energy", "method": {"name": "r²SCAN+rVV10", "program": "dft", "known_error": "On layered crystals in our tests, it missed measured formation enthalpies by 0.08 eV per atom and volumes by 1.9% on average. Its competing phases and elements may have used any of our builds. Put on one zero, their energies agreed within 0.13 meV per atom in nine of ten, but about one magnetic run in fifty ended in another state."}, "notes": ["The hull is built from a list of measured and predicted phases of these elements, in the same method. Most of those were relaxed by a learned potential and then loosely by DFT, which in a few left the potential's cell as it was.", "A label such as La1 counts that element's sites, in the structure's order.", "Our list of phases has no other structure of this formula, so none was compared.", "The gap in r²SCAN+rVV10 is typically 20 to 30% too narrow, by our tests."], "caution": "Some of these results are doubtful; see the notes after them.", "values": {"formation_energy_eV_per_atom": -2.791, "energy_above_hull_meV_per_atom": 98, "cohesive_energy_eV_per_atom": 5.68, "band_gap_eV": 2.89, "gap_is_direct": false, "least_direct_gap_eV": 2.94, "density_g_per_cm3": 5.11, "volume_Å3_per_atom": 26.32, "magnetic_order": "none", "dimensions_of_bonding": 2, "is_polar": true, "nearest_neighbours_Å": {"La–O": 2.4, "La–S": 2.84, "La–Br": 2.95}, "neighbours": {"La1": "2 O at 2.53 and 2.56 Å (131° apart), 4 S (2 at 2.90 and 2 at 3.02 Å) and 2 Br at 3.12 Å", "La2": "2 O at 2.40 Å (120° apart), 1 S at 2.84 Å and 3 Br (1 at 2.95 and 2 at 3.03 Å) [1 more S at 3.42 Å]", "O": "4 La (2 at 2.40, 1 at 2.53 and 1 at 2.56 Å)", "S": "5 La (1 at 2.84, 2 at 2.90 and 2 at 3.02 Å)", "Br1": "2 La at 3.03 Å (87° apart)", "Br2": "3 La (1 at 2.95 and 2 at 3.12 Å)"}, "shortest_distances_of_other_pairs_Å": {"La–La": 3.96}, "lowest_mixture_of_other_formulas": [{"formula": "LaOBr", "space_group": "P4/nmm", "share_of_atoms": 0.5, "formation_energy_eV_per_atom": -3.334, "structure_is_from": "the Materials Project"}, {"formula": "LaSBr", "space_group": "P2_1/c", "share_of_atoms": 0.5, "formation_energy_eV_per_atom": -2.444, "structure_is_by_analogy": true}], "energy_above_that_mixture_meV_per_atom": 98}, "structure": {"cell": {"a": 4.164, "b": 10.415, "c": 7.283}, "sites": [["La", "2a", 0, 0.0794, 0], ["La", "2b", 0.5, 0.239, 0.416], ["O", "2a", 0, 0.137, 0.3416], ["S", "2b", 0.5, 0.0538, 0.7023], ["Br", "2a", 0, 0.3986, 0.6132], ["Br", "2b", 0.5, 0.3021, 0.0206]], "relaxed_in": "r²SCAN+rVV10", "before_relaxation": {"source": "a calculated one from the Alexandria database", "space_group": "Pmc2_1", "cell": {"a": 4.163, "b": 11.452, "c": 7.363}, "sites": [["La", "2a", 0, 0.0679, 0], ["La", "2b", 0.5, 0.2216, 0.4104], ["O", "2a", 0, 0.1236, 0.3415], ["S", "2b", 0.5, 0.054, 0.6987], ["Br", "2a", 0, 0.3857, 0.5586], ["Br", "2b", 0.5, 0.2753, 0.0154]]}}, "notes_on_the_results": {"notes": ["DFT reaches this structure both by itself and after a learned potential has taken the relaxation's first steps. No distortion of lower symmetry was looked for, except any that an order of spins or orbitals brings, so the crystal may be unstable against one.", "The crystal's relaxation moved far from the starting structure.", "Through its 2 O, 4 S and 2 Br, La1 shares faces with 4 La, edges with 4 La, and corners with 6 La. Through its 2 O, 1 S and 3 Br, La2 shares edges with 6 La, and corners with 2 La (La–S–La 118°).", "The strongest bonds, judged by their lengths, form layers, and the shortest contact between those is Br–Br at 3.81 Å.", "The formation energy is relative to double hcp La, O₂ molecules, orthorhombic S₈ and solid Br₂.", "No moments survive from a start with parallel spins.", "The band gap is indirect, from Γ to the zone-boundary point k = (0, 0.5, 0). The least direct gap lies at Γ. Here k is in the reciprocal axes of the conventional cell."]}, "run_times": {"relaxation_and_ground_state": ["The learned potential PET-MAD, first guess at the structure, which DFT may not use (12 atoms): 13 s on 4 vCPUs (AMD EPYC).", "r²SCAN+rVV10 single point, 2 runs (12 atoms, spin-polarised): 36 s (36 k-points) and 36 s (30 k-points) on 4 vCPUs (Intel Xeon).", "r²SCAN+rVV10 relaxation, 2 runs (12 atoms): 11 s (126 k-points, 2 steps) and 19 s (36 k-points, 9 steps) on 16 vCPUs (Intel Xeon).", "r²SCAN+rVV10 relaxation, 2 runs (12 atoms, 24 k-points): 39 s (7 steps) and 44 s (6 steps) on 4 vCPUs (Intel Xeon).", "r²SCAN+rVV10 single point with band energies (12 atoms, 36 k-points, bands at 68 k-points): 20 s on 16 vCPUs (Intel Xeon).", "r²SCAN+rVV10 single point with band energies, 2 runs (12 atoms, 36 k-points): 23 s (bands at 7 k-points) and 28 s (bands at 15 k-points) on 4 vCPUs (Intel Xeon).", "Together these used 28 vCPU-minutes."]}}